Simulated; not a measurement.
{"formula": "BaPd2Sn5", "space_group": "Immm", "property": "orbital make-up of the electronic states", "method": {"name": "r²SCAN, with Löwdin's projections of the states", "program": "our DFT code", "known_error": "In our tests on 61 crystals, our DFT code and VASP agreed within 0.05 eV on a centre and 1 point on a share nine times in ten, but another choice of orbitals often changes a share by 10 to 60% of itself, and typically moves a centre by 0.1 eV, or by 0.3 for an early metal's d and 0.7 for a metal's p."}, "notes": ["Our DFT code projects the states on free atoms' orbitals, made orthogonal by Löwdin's method, and our own script averages over energy, so counts and shares are approximate.", "A shell's centre is the mean energy of the middle 80% of its filled states, over all its element's atoms, and its marks are the means around their 10% and 90% points. Its count includes its share of the bonds, so a formally empty shell has one too.", "Energies are from the Fermi level, and states are counted down to −12 eV, or −17 for Ba 5p, Sn 5s and Sn 5p. A shell may have gaps between its marks, so its centre is a mean and needn't be a level. Weight in a distant band can pull a mark far out, and the centre too.", "Densities of states are of both spins, and are converged to about 5%, except beside narrow peaks and in dips. Those at the Fermi level are averaged over about 0.1 eV, so beside a steep edge they take in its tail.", "The rest of the states lies in shells that aren't named, such as most elements' outer s, or in no orbital, as between the atoms. Most metals' empty p shells aren't projected on, so their neighbours' counts and shares take in part of that weight.", "The empty d shell of Ba is projected on for the shares, and not for the counts.", "The d shell of Ba is wide enough to take in part of the neighbours' states, so its weight at the Fermi level can be too high.", "These states are calculated without spin–orbit coupling, which would split Ba 5p and Sn 5p."], "values": {"filled_shells": {"Ba 5p": {"electrons_per_atom": 6.0, "centre_eV": -14.37, "lower_mark_eV": -14.5, "upper_mark_eV": -14.2}, "Pd 4d": {"electrons_per_atom": 9.4, "centre_eV": -3.6, "lower_mark_eV": -5.1, "upper_mark_eV": -2.0}, "Sn 5s": {"electrons_per_atom": 1.6, "centre_eV": -7.1, "lower_mark_eV": -9.9, "upper_mark_eV": -1.6}, "Sn 5p": {"electrons_per_atom": 2.6, "centre_eV": -3.19, "lower_mark_eV": -7.6, "upper_mark_eV": -0.6}}, "states_at_the_fermi_level_per_eV_per_atom": 0.42, "mean_states_per_eV_per_atom_in_ranges_from_the_fermi_level": {"−1.5 to 0 eV": 0.46, "−0.3 to 0 eV": 0.46, "0 to 0.3 eV": 0.39, "0 to 1.5 eV": 0.42}, "shares_at_the_fermi_level_percent": {"Sn 5p": 54, "Sn 5s": 17, "Pd 4d": 14, "Ba 5d": 9, "the rest": 5}, "states_at_the_fermi_level_per_eV_per_atom_of_its_element": {"Ba 5d": 0.3, "Pd 4d": 0.24, "Sn 5s": 0.11, "Sn 5p": 0.37}}, "structure": {"cell": {"a": 4.511, "b": 7.717, "c": 11.967}, "sites": [["Ba", "2a", 0, 0, 0], ["Pd", "4j", 0.5, 0, 0.2789], ["Sn", "2d", 0.5, 0, 0.5], ["Sn", "8l", 0, 0.2032, 0.3446]], "relaxed_in": "r²SCAN", "starting_structure": "a calculated one from the Alexandria database"}, "ground_state": {"method": "r²SCAN", "program": "our DFT code", "energy_above_hull_meV_per_atom": 119, "magnetic_order": "none"}, "notes_on_the_results": {"notes": ["Within 1.5 eV of the Fermi level the density of states, per eV and atom and averaged over about 0.1 eV, is highest (0.60) at the upper end of that range. Within 1.5 eV of the Fermi level it is lowest (0.35) at +0.50 eV."]}, "run_times": {"this_property": ["Our DFT code, r²SCAN single point with density of states, 2 runs (8 atoms, 9×9×9 k-mesh, 17×17×17 k-mesh for the density of states): 39 s to 1.7 min each on 16 vCPUs.", "Of these, the runs added for the analysis of the shells (methods run: r²SCAN) used 10 vCPU-minutes.", "Of these, the runs added for the analysis of the Fermi level (methods run: r²SCAN) used 27 vCPU-minutes.", "A calculation may also rest on runs that weren't added for it."]}}